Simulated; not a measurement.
{"formula": "Tl3Cr2SbSe6", "space_group": "C2/m", "property": "relaxed structure and formation energy", "method": {"name": "r²SCAN+rVV10", "program": "our DFT code"}, "notes": ["A learned potential took the relaxation's first steps, and DFT finished it. No distortion of lower symmetry was looked for, except any that an order of spins or orbitals brings, so the crystal may be unstable against one.", "The values with spin–orbit coupling rest on a further run, with no atom moved and the spins started along c. All the others leave it out. In our tests on six compounds, our DFT code and VASP differed by 0.01 eV per atom on average in the coupling's effect on the formation energy.", "The hull is built from a list of measured and predicted phases of these elements, in the same method. Most of those were relaxed by a learned potential and then loosely by DFT, which in a few left the potential's cell as it was.", "In our tests the cohesive energies of 22 transition metals missed by 0.4 eV per atom on average, and a compound carries its elements' errors in proportion.", "Without spin–orbit coupling, which lowers free atoms of Tl, Pb, Bi and Po, the cohesive energy is too high.", "The states at the Fermi level are averaged over about 0.1 eV.", "A label such as Tl1 counts that element's sites, in the structure's order.", "Our list of phases has no other structure of this formula, so none was compared.", "Without a U, r²SCAN+rVV10 can turn an insulating sulfide or selenide with moments into a metal, as r²SCAN did GaV₄S₈ in our tests, though most such metals had no gap in HSE06 either.", "r²SCAN+rVV10 can give a metal moments that are too large, or that the real one lacks, and can choose the wrong order."], "structure": {"cell": {"a": 6.713, "b": 11.589, "c": 7.929, "beta": 106.4}, "sites": [["Tl", "2a", 0, 0, 0], ["Tl", "4g", 0, 0.344, 0], ["Cr", "4h", 0, 0.1669, 0.5], ["Sb", "2d", 0, 0.5, 0.5], ["Se", "4i", 0.2011, 0, 0.6845], ["Se", "8j", 0.244, 0.3199, 0.6913]], "relaxed_in": "r²SCAN+rVV10", "before_relaxation": {"source": "a calculated one from the Alexandria database", "space_group": "C2/m", "cell": {"a": 6.784, "b": 11.715, "c": 8.013, "beta": 106.47}, "sites": [["Tl", "2a", 0, 0, 0], ["Tl", "4g", 0, 0.3431, 0], ["Cr", "4h", 0, 0.1669, 0.5], ["Sb", "2d", 0, 0.5, 0.5], ["Se", "4i", 0.1993, 0, 0.6819], ["Se", "8j", 0.2432, 0.3193, 0.6874]]}}, "values": {"formation_energy_eV_per_atom": -0.59, "energy_above_hull_meV_per_atom": 20, "cohesive_energy_eV_per_atom": 3.39, "band_gap_eV": 0.0, "states_at_fermi_level_per_eV_per_atom": 0.08, "unenhanced_sommerfeld_coefficient_mJ_per_K2_per_mol_of_atoms": 0.19, "density_g_per_cm3": 7.37, "volume_Å3_per_atom": 24.66, "magnetic_order": "ferromagnetic", "kind_of_order_is_decided_in_this_method": true, "net_moment_μB_per_formula_unit": 6.0, "formation_energy_with_spin_orbit_eV_per_atom": -0.557, "band_gap_with_spin_orbit_eV": 0.0, "states_at_fermi_level_with_spin_orbit_per_eV_per_atom": 0.09, "dimensions_of_bonding": 3, "is_polar": false, "nearest_neighbours_Å": {"Cr–Se": 2.57, "Sb–Se": 2.8, "Tl–Se": 3.16}, "neighbours": {"Tl1": "6 Se (2 at 3.16 and 4 at 3.31 Å)", "Tl2": "6 Se (2 at 3.19, 2 at 3.27 and 2 at 3.32 Å) and 1 Tl at 3.62 Å", "Cr": "6 Se (2 at 2.57, 2 at 2.59 and 2 at 2.60 Å) [CrSe₆ octahedron, angles 82 to 94°]", "Sb": "6 Se (2 at 2.80 and 4 at 2.82 Å) [SbSe₆ octahedron, angles 84 to 96°]", "Se1": "2 Cr at 2.57 Å, 1 Sb at 2.80 Å and 3 Tl (1 at 3.16 and 2 at 3.27 Å)", "Se2": "2 Cr at 2.59 and 2.60 Å, 1 Sb at 2.82 Å and 3 Tl (1 at 3.19, 1 at 3.31 and 1 at 3.32 Å)"}, "shortest_distances_of_other_pairs_Å": {"Cr–Sb": 3.86, "Cr–Cr": 3.87}, "lowest_mixture_of_other_formulas": [{"formula": "TlCrSe2", "space_group": "P-3m1", "share_of_atoms": 0.667, "formation_energy_eV_per_atom": -0.72, "structure_is_by_analogy": true}, {"formula": "TlSbSe2", "space_group": "P2_1/m", "share_of_atoms": 0.333, "formation_energy_eV_per_atom": -0.389, "structure_is_from": "the Materials Project"}], "energy_above_that_mixture_meV_per_atom": 20}, "notes_on_the_results": {"notes": ["Through its 6 Se, each Tl shares edges with 6 Tl, 4 Cr and 2 Sb, and corners with 4 Cr and 2 Sb. Through its 6 Se, Cr shares edges with 6 Tl, 3 Cr and 3 Sb, and corners with 6 Tl. Through its 6 Se, Sb shares edges with 6 Tl and 6 Cr, and corners with 6 Tl.", "The formation energy is relative to hcp Tl, antiferromagnetic bcc Cr, rhombohedral Sb and trigonal Se.", "It has no gap, as the valence and conduction bands overlap, by at least 0.22 eV.", "With spin–orbit coupling it has no gap, as the valence and conduction bands, of both spins together, overlap by at least 0.22 eV. Without it there is none, as they overlap by at least 0.22 eV. The two overlaps come from different k-points, so a change in them needn't all be the coupling's."], "on_the_method": {"known_error": "On compounds with a large volume per atom in our tests, it missed measured formation enthalpies by 0.06 eV per atom and volumes by 1.7% on average. Its competing phases and elements may have used any of our builds. Put on one zero, their energies agreed within 0.13 meV per atom in nine of ten, but about one magnetic run in fifty ended in another state."}}, "run_times": {"relaxation_and_ground_state": ["The learned potential PET-OMat, first guess at the structure, which DFT may not use (12 atoms): 9 s on 4 vCPUs (Intel Xeon).", "Our DFT code, r²SCAN+rVV10 single point (12 atoms, 32 k-points, spin-polarised): 27 s on 4 vCPUs (Intel Xeon).", "Our DFT code, r²SCAN+rVV10 single point, 16 runs (light settings): from 9 s (12 atoms, 144 k-points, spin-polarised) to 39 s (24 atoms, 72 k-points, spin-polarised) on 16 vCPUs, summing to 4.8 min.", "Our DFT code, r²SCAN+rVV10 relaxation, 5 runs (spin-polarised): from 24 s (12 atoms, 360 k-points, 2 steps) to 3.4 min (48 atoms, 96 k-points, 5 steps) on 16 vCPUs, summing to 7.0 min.", "Our DFT code, r²SCAN+rVV10 single point with band energies, 4 runs (12 atoms, 384 k-points, spin-polarised): from 25 s (bands at 15 k-points) to 84 s (bands at 243 k-points) on 16 vCPUs, summing to 3.6 min.", "Our DFT code, r²SCAN+rVV10 single point with density of states (12 atoms, 63 k-points, 504-point k-mesh for the density of states, spin-polarised): 30 s on 16 vCPUs (Intel Xeon).", "Our DFT code, r²SCAN+rVV10+SOC single point with density of states (12 atoms, 63 k-points, 504-point k-mesh for the density of states): 2.9 min on 16 vCPUs (Intel Xeon).", "Our DFT code, r²SCAN+rVV10+SOC single point with band energies (12 atoms, 63 k-points, bands at 17 k-points): 53 s on 16 vCPUs (Intel Xeon).", "Together these used 5.3 vCPU-hours."]}}